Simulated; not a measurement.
{"formula": "BiCuZrS4", "space_group": "Imma", "property": "band gap under pressure", "method": {"name": "r²SCAN, from cells of slightly less and more volume with the shape and atoms relaxed, at 0 K", "program": "dft", "known_error": "In our tests of r²SCAN on nine mostly stiff crystals without moments, the gap's dE/d ln V was on average 1.0 eV from the measured one and its dE/dP 7 meV per GPa, though a soft crystal's error per GPa can be many times that."}, "notes": ["The slopes leave out spin–orbit coupling, which can change them.", "The remaining notes are on the crystal's structure and ground state.", "r²SCAN puts Cu's and Ag's filled d levels too high, so such a compound's gap is typically 0.6 to 1.1 eV too narrow, and can close."], "structure": {"cell": {"a": 7.525, "b": 7.606, "c": 10.916}, "sites": [["Bi", "4a", 0, 0, 0], ["Cu", "4e", 0, 0.25, 0.6227], ["Zr", "4c", 0.25, 0.25, 0.25], ["S", "8h", 0, 0.0115, 0.2551], ["S", "8i", 0.2327, 0.25, 0.4845]], "relaxed_in": "r²SCAN", "starting_structure": "a calculated one from the Alexandria database"}, "values": {"gap_slope_with_pressure_meV_per_GPa": -45.5, "gap_slope_with_log_volume_eV": 3.2, "least_direct_gap_slope_with_log_volume_eV": 3.41, "hydrostatic_bulk_modulus_GPa": 70.3}, "ground_state": {"method": "r²SCAN", "program": "dft", "energy_above_hull_meV_per_atom": 17, "band_gap_eV": 0.43, "band_gap_with_spin_orbit_eV": 0.38, "magnetic_order": "none"}, "notes_on_the_results": {"notes": ["With 2% less and more volume (steps of 0.02 in ln V), and the shape and atoms relaxed, the pressure changes by +1.49 and −1.32 GPa, which is a bulk modulus of 70.3 GPa. Each 1% of volume changes a by 0.33%, b by 0.42% and c by 0.25%.", "The r²SCAN gap changes by −67 meV when squeezed and by +61 meV when stretched, so dE/d ln V is 3.20 eV and dE/dP is −45.5 meV per GPa.", "The least direct gap changes by −72 meV when squeezed and by +65 meV when stretched, so its dE/d ln V is 3.41 eV and its dE/dP is −48.5 meV per GPa."]}, "run_times": {"this_property": ["r²SCAN relaxation in a fixed cell, 6 runs (14 atoms, 5×5×5 k-mesh): from 9 s (4 steps) to 17 s (5 steps) on 16 vCPUs (AMD EPYC), summing to 78 s.", "r²SCAN single point with band energies (14 atoms, 72 k-points, bands at 38 k-points): 22 s on 4 vCPUs (AMD EPYC).", "r²SCAN single point with band energies, 2 runs (14 atoms, 72 k-points, bands at 38 k-points): 5 to 8 s each on 16 vCPUs (AMD EPYC).", "Together these used 26 vCPU-minutes."]}}